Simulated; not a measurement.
{"formula": "Pt5Al2Si", "space_group": "Pbam", "property": "electric field gradients and quadrupole couplings", "method": {"name": "r²SCAN", "program": "dft", "known_error": "These runs use's own PAW data, which differ from the ground state's."}, "notes": ["The gradients are for atoms at rest. Vzz is the tensor's principal value of largest size. A coupling is the size of eQVzz/h, for the isotope's tabulated quadrupole moment Q (Stone, IAEA, INDC(NDS)-0833, 2021). A site's number counts its element's sites in the structure's order.", "Spin–orbit coupling is left out, which can move the gradients at and beside Pt. In our tests it moved some heavy elements' by next to nothing, and Bi's in Bi₂Se₃ by over half."], "caution": "Some of these results are doubtful; see the notes after them.", "values": {"sites": {"Pt1": {"Vzz_1e21_V_per_m2": 14.9, "asymmetry": 0.14, "Vzz_axis": "at 53° to its shortest bond (to Al)"}, "Pt2": {"Vzz_1e21_V_per_m2": -11.4, "asymmetry": 0.28, "Vzz_axis": "at 71° to its shortest bond (to Si)"}, "Pt3": {"Vzz_1e21_V_per_m2": 5.7, "asymmetry": 0.34, "Vzz_axis": "at 55° to its shortest bond (to Si)"}, "Al": {"Vzz_1e21_V_per_m2": 2.0, "asymmetry": 0.08, "isotope": "27Al", "quadrupole_coupling_size_MHz": 7.08, "highest_NQR_line_MHz": 2.12}, "Si": {"Vzz_1e21_V_per_m2": 3.73, "asymmetry": 0.61}}}, "structure": {"cell": {"a": 5.465, "b": 10.671, "c": 3.981}, "sites": [["Pt", "2a", 0, 0, 0], ["Pt", "4g", 0.0791, 0.2783, 0], ["Pt", "4h", 0.1936, 0.5964, 0.5], ["Al", "4h", 0.1519, 0.8504, 0.5], ["Si", "2c", 0, 0.5, 0]], "relaxed_in": "r²SCAN", "starting_structure": "a calculated one from the Alexandria database"}, "ground_state": {"method": "r²SCAN", "program": "dft", "energy_above_hull_meV_per_atom": 100, "magnetic_order": "none"}, "notes_on_the_results": {"notes": ["At Pt3, a coarser mesh of k-points changes the gradient by 5%.", "By Löwdin's projections in the DFT code, Pt1's d orbitals hold 9.07 electrons, and dxy + dx²−y² − (dxz + dyz)/2 − dz² is −0.02, with z along the axis of Vzz; Pt2's d orbitals hold 9.07 electrons, and dxy + dx²−y² − (dxz + dyz)/2 − dz² is −0.02, with z along the axis of Vzz; Pt3's d orbitals hold 9.02 electrons, and dxy + dx²−y² − (dxz + dyz)/2 − dz² is −0.05, with z along the axis of Vzz. These counts move charge from anions to cations, so they compare only between sites with like neighbours, and to about 0.03 electron. A positive imbalance makes Vzz more positive, but uneven p orbitals, which aren't counted, often outweigh it.", "The gradient at Pt1, Pt2 and Pt3 is what is left of large parts that cancel.", "At Al and Si, a coarser mesh of k-points may change the gradient by up to a quarter, or by 0.04 × 10²¹ V/m² where it is small.", "We haven't compared a gradient at Pt1, Pt2 and Pt3 with measurement, so the known error doesn't cover it."]}, "run_times": {"this_property": ["r²SCAN single point with electric field gradients (16 atoms, 800 k-points): 92 s on 4 vCPUs (Intel Xeon).", "r²SCAN single point with electric field gradients on a coarser k-mesh as a check (16 atoms, 378 k-points): 63 s on 4 vCPUs (Intel Xeon).", "r²SCAN single point (16 atoms, 378 k-points): 16 s on 16 vCPUs (Intel Xeon).", "Together these used 15 vCPU-minutes."]}}